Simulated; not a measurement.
{"formula": "La3Ag4Sn2Ge2", "space_group": "Immm", "property": "orbital make-up of the electronic states", "method": {"name": "r²SCAN, with Löwdin's projections of the states", "program": "our DFT code", "known_error": "In our tests on 61 crystals, our DFT code and VASP agreed within 0.05 eV on a centre and 1 point on a share nine times in ten, but another choice of orbitals often changes a share by 10 to 60% of itself, and typically moves a centre by 0.1 eV, or by 0.3 for an early metal's d and 0.7 for a metal's p."}, "notes": ["Our DFT code projects the states on free atoms' orbitals, made orthogonal by Löwdin's method, and our own script averages over energy, so counts and shares are approximate.", "A shell's centre is the mean energy of the middle 80% of its filled states, over all its element's atoms, and its marks are the means around their 10% and 90% points. Its count includes its share of the bonds, so a formally empty shell has one too.", "Energies are from the Fermi level, and states are counted down to −12 eV, or −17 for La 5d, Sn 5s, Sn 5p, Ge 4s and Ge 4p. A shell may have gaps between its marks, so its centre is a mean and needn't be a level. Weight in a distant band can pull a mark far out, and the centre too.", "Densities of states are of both spins, and are converged to about 5%, except beside narrow peaks and in dips. Those at the Fermi level are averaged over about 0.1 eV, so beside a steep edge they take in its tail.", "The rest of the states lies in shells that aren't named, such as most elements' outer s, or in no orbital, as between the atoms. Most metals' empty p shells aren't projected on, so their neighbours' counts and shares take in part of that weight.", "The d shell of La is wide enough to take in part of the neighbours' states, so its weight in the filled states and at the Fermi level can be too high.", "The f shell of La is empty in the free atom, so its count is mixed in from other states, and its weight in the filled states and at the Fermi level depends much on the projection.", "These states are calculated without spin–orbit coupling, which would split Sn 5p."], "structure": {"cell": {"a": 4.661, "b": 7.229, "c": 15.484}, "sites": [["La", "2a", 0, 0, 0], ["La", "4j", 0.5, 0, 0.3732], ["Ag", "8l", 0, 0.307, 0.3401], ["Sn", "4i", 0, 0, 0.217], ["Ge", "4h", 0, 0.1775, 0.5]], "relaxed_in": "r²SCAN", "starting_structure": "a calculated one from the Open Quantum Materials Database"}, "values": {"filled_shells": {"La 5d": {"electrons_per_atom": 2.1, "centre_eV": -2.2, "lower_mark_eV": -6.9, "upper_mark_eV": -0.4}, "La 4f": {"electrons_per_atom": 0.2, "centre_eV": -1.64, "lower_mark_eV": -5.4, "upper_mark_eV": -0.3}, "Ag 4d": {"electrons_per_atom": 9.8, "centre_eV": -5.07, "lower_mark_eV": -5.7, "upper_mark_eV": -4.1}, "Sn 5s": {"electrons_per_atom": 1.5, "centre_eV": -7.46, "lower_mark_eV": -8.5, "upper_mark_eV": -2.9}, "Sn 5p": {"electrons_per_atom": 3.2, "centre_eV": -2.23, "lower_mark_eV": -5.5, "upper_mark_eV": -0.5}, "Ge 4s": {"electrons_per_atom": 1.4, "centre_eV": -8.46, "lower_mark_eV": -9.8, "upper_mark_eV": -4.6}, "Ge 4p": {"electrons_per_atom": 3.0, "centre_eV": -2.27, "lower_mark_eV": -5.5, "upper_mark_eV": -0.8}}, "states_at_the_fermi_level_per_eV_per_atom": 0.25, "mean_states_per_eV_per_atom_in_ranges_from_the_fermi_level": {"−1.5 to 0 eV": 0.6, "−0.3 to 0 eV": 0.31, "0 to 0.3 eV": 0.21, "0 to 1.5 eV": 0.37}, "shares_at_the_fermi_level_percent": {"La 5d": 47, "Sn 5p": 25, "Ge 4p": 9, "Ag 4d": 7, "La 4f": 5, "Sn 5s": 1, "Ge 4s": 1, "the rest": 6}, "states_at_the_fermi_level_per_eV_per_atom_of_its_element": {"La 5d": 0.43, "La 4f": 0.048, "Ag 4d": 0.049, "Sn 5s": 0.016, "Sn 5p": 0.34, "Ge 4s": 0.008, "Ge 4p": 0.12}}, "ground_state": {"method": "r²SCAN", "program": "our DFT code", "energy_above_hull_meV_per_atom": 0, "magnetic_order": "none"}, "notes_on_the_results": {"notes": ["Within 1.5 eV of the Fermi level the density of states, per eV and atom and averaged over about 0.1 eV, is highest (0.98) at −0.95 eV. It stays above half of that from −1.68 to −0.58 eV, which reaches beyond those 1.5 eV. Within 1.5 eV of the Fermi level it is lowest (0.19) at +0.50 eV."]}, "run_times": {"this_property": ["Our DFT code, r²SCAN single point with density of states (11 atoms, 8×8×8 k-mesh, 15×15×15 k-mesh for the density of states): 85 s on 16 vCPUs (AMD EPYC)."]}}